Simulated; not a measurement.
{"material": "amorphous Ta₆₁Ti₃₉ oxide", "family": "amorphous high-κ oxides", "design": {"base": "Ta", "second": "Ti", "second_percent": 39, "third": null, "third_percent": 0, "fourth": null, "fourth_percent": 0, "nitrogen": 0}, "nominal_atomic_percent": {"O": 69.74, "Ta": 18.46, "Ti": 11.8}, "method": "One cell of this glass, which learned potentials quenched from the melt and DFT then relaxed. One cell's values scatter about the glass's. Springs kept the hot anions from pairing. So fast a quench leaves more disorder than a real glass has, and the composition may really crystallise or unmix. VASP then calculated the cells in r²SCAN+rVV10 at one k-point, without spin. A cell counts as relaxed if no force is over 0.15 eV/Å. A learned potential proposes how the ions follow a strain or a field, and directions in which it slides are pinned. That can leave one cell's modulus a fifth too high. The moduli are Voigt's averages, an upper bound. Neighbours are counted within 1.32 times the cation's usual distance to its three nearest anions, and their means are over the cations. The mean bond length averages each kind of bond's median. The formation energy is from the elements' crystals and molecules, whose runs had their own cutoff and k-meshes, with no correction. The electrons' responses are plain r²SCAN's. The spectrum is of independent electrons on a finer mesh, with the empty bands raised by HSE06's shift. Tauc's line is fitted where α is 30,000 to 200,000 per cm, and no gap is given where it ends well below the cells' lowest transitions. The index is at 633 nm, from ε∞ in a finite field, with that spectrum's dispersion.", "check_against_measurements": {"summary": "Against measurements on dense films and bulk glasses of oxides and oxynitrides, this method's mean error, and its root-mean-square error in a change, were: density 1% low and 5% (45 cases); Young's modulus 18% low and 21% (29 cases); index 1% high and 3% (34 cases); dielectric constant κ 3% low and 37% (76 cases); Tauc gap 13% low and 23% (31 cases, and 1 with no value). Over amorphous materials of all sorts, they were 1% high and 2% for 50 bond lengths, and 1% high and 13% for 53 coordination numbers. No formation energy or thermal conductivity was compared.", "properties": {"density": {"bar": "met", "least_change_taken_as_resolved": "12%"}, "Young's modulus": {"bar": "missed, with an error in a change of 21% (23% among films), against a bar of 11% and 64% for predicting no change", "least_change_taken_as_resolved": "26%"}, "refractive index": {"bar": "missed, with an error in a change of 4.1% among films, against a bar of 3.5% and 19% for predicting no change", "least_change_taken_as_resolved": "7%"}, "dielectric constant κ": {"bar": "missed, with an error in a change of 37% (45% among films), against a bar of 15% and 90% for predicting no change", "least_change_taken_as_resolved": "57%"}, "Tauc gap": {"bar": "missed, with an error in a change of 23%, against a bar of 9% and 39% for predicting no change", "least_change_taken_as_resolved": "26%"}, "mean bond length": {"bar": "missed, with an error in a change of 2.7% among films, against a bar of 2% and 22% for predicting no change", "least_change_taken_as_resolved": "4%"}, "mean coordination number": {"bar": "missed, with an error in a change of 13% (15% among films), against a bar of 10% and 69% for predicting no change", "least_change_taken_as_resolved": "17%"}}}, "atoms_in_the_cell": {"O": 67, "Ta": 18, "Ti": 11}, "density_g_per_cm3": 6.483, "youngs_modulus_gpa": 85.584, "mean_coordination": 5.552, "mean_bond_length_angstrom": 1.931, "formation_energy_ev_per_atom": -3.094, "static_dielectric_constant": 22.75, "refractive_index": 2.212, "tauc_gap_ev": 4.241, "bulk_modulus_gpa": 78.615, "shear_modulus_gpa": 32.454, "electronic_dielectric_constant": 4.66, "hse06_gap_between_levels_at_gamma_ev": 4.096, "failures": [], "structure_from_the_learned_potential": {"cubic_cell_side_angstrom": 10.802, "positions_angstrom": {"O": [[5.58, 1.476, 1.763], [5.078, 6.68, 8.303], [4.805, 10.029, 0.144], [9.832, 2.873, 0.181], [1.719, 4.062, 7.575], [7.758, 7.692, 8.497], [1.231, 6.491, 6.372], [8.02, 3.193, 4.639], [8.277, 1.316, 2.968], [9.446, 8.342, 2.562], [1.199, 2.112, 9.672], [8.1, 9.324, 4.497], [0.16, 5.811, 1.25], [2.268, 10.054, 4.863], [0.446, 4.976, 9.59], [3.055, 2.472, 5.808], [2.396, 7.425, 8.816], [7.162, 9.392, 10.244], [9.547, 9.568, 7.062], [7.538, 6.413, 3.597], [4.235, 4.846, 6.557], [6.666, 4.106, 2.796], [3.501, 2.434, 0.099], [4.814, 5.691, 4.282], [6.032, 1.161, 9.445], [9.976, 3.363, 2.927], [1.924, 4.505, 4.689], [0.924, 1.243, 1.663], [0.006, 8.099, 4.793], [9.025, 7.116, 6.128], [10.051, 8.09, 0.085], [10.268, 0.028, 3.685], [10.539, 10.776, 9.412], [10.298, 3.266, 5.66], [9.062, 4.35, 7.601], [1.083, 9.378, 2.31], [4.943, 5.415, 1.102], [8.931, 1.842, 8.233], [2.485, 10.518, 10.628], [9.041, 1.12, 5.873], [3.608, 7.707, 6.098], [1.593, 6.878, 3.074], [7.123, 7.237, 0.839], [6.92, 5.661, 6.682], [8.49, 4.974, 1.442], [5.205, 7.794, 2.495], [0.984, 1.749, 4.34], [0.837, 1.314, 7.047], [4.65, 7.67, 10.58], [3.934, 2.45, 8.261], [10.474, 6.924, 8.173], [1.383, 9.313, 7.265], [5.85, 4.346, 9.476], [4.701, 10.327, 5.901], [3.238, 0.481, 2.493], [6.854, 10.258, 7.501], [6.126, 8.082, 5.701], [6.41, 0.686, 4.564], [6.948, 9.822, 2.104], [4.775, 2.909, 3.992], [2.053, 7.857, 0.468], [4.093, 9.615, 8.383], [8.699, 5.848, 9.798], [3.044, 5.009, 9.614], [9.44, 10.791, 0.914], [9.916, 5.81, 4.034], [6.657, 2.782, 7.044]], "Ta": [[10.092, 0.498, 7.682], [8.755, 10.244, 2.522], [8.346, 7.786, 10.311], [6.316, 2.133, 3.327], [3.146, 8.878, 10.064], [3.16, 9.43, 6.432], [10.767, 8.181, 6.674], [6.563, 9.923, 5.682], [10.787, 1.246, 0.104], [1.54, 0.08, 3.283], [5.783, 6.004, 2.751], [5.189, 6.481, 6.458], [9.831, 1.921, 4.229], [9.904, 4.795, 0.155], [8.471, 6.127, 7.642], [4.708, 5.748, 10.033], [1.427, 5.881, 8.275], [8.583, 4.585, 3.275]], "Ti": [[5.929, 10.236, 9.103], [5.934, 8.727, 1.096], [8.949, 7.678, 4.19], [5.682, 2.74, 8.536], [0.666, 7.696, 1.556], [0.94, 6.086, 4.46], [2.651, 3.066, 9.376], [1.306, 2.851, 6.118], [8.471, 2.85, 6.696], [3.69, 3.945, 5.042], [3.944, 0.864, 0.895]]}}, "structure_relaxed_by_dft": {"cubic_cell_side_angstrom": 10.754, "positions_angstrom": {"O": [[5.798, 1.646, 1.842], [5.21, 6.763, 8.527], [4.477, 10.072, 0.223], [10.044, 2.747, 0.081], [1.711, 4.014, 7.507], [7.945, 7.731, 8.383], [1.284, 6.469, 6.288], [7.978, 3.199, 4.547], [8.253, 1.231, 2.957], [9.53, 8.305, 2.557], [1.33, 2.071, 9.455], [8.04, 9.287, 4.373], [0.145, 5.663, 1.252], [2.362, 10.08, 4.82], [0.496, 4.971, 9.515], [3.131, 2.498, 5.852], [2.422, 7.489, 8.611], [6.711, 9.072, 10.116], [9.397, 9.486, 6.796], [7.528, 6.459, 3.47], [4.059, 5.04, 6.733], [6.627, 4.202, 2.784], [3.544, 2.498, 0.136], [4.87, 5.742, 4.462], [5.93, 1.188, 9.685], [9.91, 3.315, 2.822], [1.987, 4.483, 4.668], [1.018, 1.208, 1.636], [0.076, 8.02, 4.718], [9.008, 7.03, 6.015], [9.621, 7.897, 0.173], [10.312, 10.754, 3.571], [10.332, 10.625, 9.225], [10.286, 3.208, 5.556], [9.2, 4.334, 7.437], [1.267, 9.239, 2.282], [4.57, 5.343, 1.369], [8.996, 1.835, 8.11], [1.844, 10.387, 10.378], [8.987, 1.094, 5.757], [3.671, 7.791, 6.145], [1.633, 6.779, 2.976], [6.526, 6.861, 0.612], [6.866, 5.593, 6.748], [8.425, 4.923, 1.29], [5.131, 7.833, 2.604], [1.064, 1.749, 4.27], [0.895, 1.235, 6.933], [4.195, 7.668, 10.748], [4.048, 2.516, 8.257], [10.492, 6.852, 8.088], [1.29, 9.36, 7.173], [5.836, 4.331, 9.687], [4.816, 10.24, 5.946], [3.369, 0.559, 2.458], [6.837, 10.36, 7.634], [6.248, 8.089, 5.906], [6.446, 0.736, 4.68], [6.992, 9.616, 1.837], [4.876, 3.018, 4.166], [1.576, 7.774, 0.197], [3.949, 9.732, 8.406], [8.57, 5.647, 9.635], [3.098, 5.093, 9.556], [9.547, 10.729, 0.869], [9.903, 5.777, 3.925], [6.703, 2.819, 7.168]], "Ta": [[10.065, 0.406, 7.488], [8.735, 10.18, 2.411], [8.015, 7.494, 10.237], [6.409, 2.228, 3.541], [2.818, 8.861, 9.968], [3.169, 9.516, 6.425], [10.733, 8.117, 6.594], [6.7, 9.921, 5.797], [0.279, 1.003, 10.709], [1.626, 0.055, 3.164], [5.665, 6.008, 2.822], [5.192, 6.567, 6.665], [9.865, 1.885, 4.119], [9.92, 4.626, 0.072], [8.497, 6.052, 7.573], [4.732, 5.783, 10.261], [1.51, 5.835, 8.176], [8.555, 4.612, 3.123]], "Ti": [[5.73, 10.253, 9.098], [5.619, 8.679, 1.063], [8.899, 7.645, 4.157], [5.761, 2.765, 8.693], [0.506, 7.569, 1.576], [0.965, 6.049, 4.383], [2.728, 3.119, 9.34], [1.34, 2.779, 6.038], [8.493, 2.827, 6.656], [3.718, 4.042, 5.19], [4.284, 1.098, 1.023]]}}, "run_times": ["melt and quench on the learned potential PET-MAD-S 1.6, 6 runs (96 to 99 atoms): 4,000 to 5,630 s each on 4 vCPUs (Intel Xeon).", "r²SCAN+rVV10 relaxation in VASP, 6 runs (96 to 99 atoms): 530 to 2,783 s each on 16 vCPUs (AMD EPYC).", "r²SCAN response to a field in VASP, 4 runs (96 to 99 atoms): 1,227 to 3,271 s each on 16 vCPUs (AMD EPYC, Intel Xeon).", "r²SCAN+rVV10 force constants in VASP, 4 runs (96 to 99 atoms): 537 to 1,037 s each on 16 vCPUs (AMD EPYC, Intel Xeon).", "r²SCAN+rVV10 elastic constants in VASP, 6 runs (96 to 99 atoms): 949 to 2,565 s each on 16 vCPUs (AMD EPYC, Intel Xeon).", "HSE06 levels in VASP, 4 runs (96 to 99 atoms): 167 to 319 s each on 16 vCPUs (AMD EPYC, Intel Xeon).", "r²SCAN optical spectrum in VASP, 4 runs (96 to 99 atoms): 549 to 1,067 s each on 16 vCPUs (AMD EPYC)."]}